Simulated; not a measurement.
{"formula": "Ba6P3Cl2", "space_group": "C2/m", "property": "relaxed structure and formation energy", "method": {"name": "r²SCAN+rVV10", "program": "dft"}, "notes": ["A learned potential took the relaxation's first steps, and DFT finished it. No distortion of lower symmetry was looked for, except any that an order of spins or orbitals brings, so the crystal may be unstable against one.", "A label such as Ba1 counts that element's sites, in the structure's order.", "The formation energy is relative to bcc Ba, black P (measured enthalpies usually start from red P or else from white P, which lies higher) and Cl₂ molecules.", "Our list of phases has no other structure of this formula, so none was compared.", "Its gap is called direct or indirect in the zone of the magnetic cell, which is twice as large as the crystal's primitive cell and folds its bands.", "r²SCAN+rVV10 can choose the wrong magnetic order, or give one to a crystal that really has none."], "structure": {"cell": {"a": 8.066, "b": 13.969, "c": 7.911, "beta": 109.89}, "sites": [["Ba", "4i", 0.2557, 0, 0.7745], ["Ba", "8j", 0.2412, 0.1678, 0.2268], ["P", "2a", 0, 0, 0], ["P", "4g", 0, 0.3332, 0], ["Cl", "4h", 0, 0.1665, 0.5]], "relaxed_in": "r²SCAN+rVV10", "before_relaxation": {"source": "a calculated one from the Alexandria database", "space_group": "C2/m", "cell": {"a": 8.121, "b": 14.065, "c": 8.124, "beta": 109.48}, "sites": [["Ba", "4i", 0.2569, 0, 0.7793], ["Ba", "8j", 0.2394, 0.168, 0.2222], ["P", "2a", 0, 0, 0], ["P", "4g", 0, 0.3334, 0], ["Cl", "4h", 0, 0.1668, 0.5]]}}, "values": {"formation_energy_eV_per_atom": -1.732, "energy_above_hull_meV_per_atom": 16, "cohesive_energy_eV_per_atom": 4.15, "band_gap_eV": 0.56, "gap_is_direct": true, "least_direct_gap_eV": 0.56, "density_g_per_cm3": 3.91, "volume_Å3_per_atom": 38.1, "magnetic_order": "antiferromagnetic", "kind_of_order_is_decided_in_this_method": true, "net_moment_μB_per_formula_unit": 0.0, "dimensions_of_bonding": 3, "is_polar": false, "nearest_neighbours_Å": {"Ba–P": 3.15, "Ba–Cl": 3.36}, "neighbours": {"Ba1": "3 P (1 at 3.15 and 2 at 3.18 Å) and 2 Cl at 3.37 Å [BaP₃Cl₂ square pyramid]", "Ba2": "3 P (1 at 3.16 and 2 at 3.18 Å) and 2 Cl at 3.36 Å [BaP₃Cl₂ square pyramid]", "P1": "6 Ba (2 at 3.15 and 4 at 3.18 Å)", "P2": "6 Ba (2 at 3.16 and 4 at 3.18 Å)", "Cl": "6 Ba (4 at 3.36 and 2 at 3.37 Å)"}, "lowest_mixture_of_other_formulas": [{"formula": "Ba2PCl", "space_group": "R-3m", "share_of_atoms": 0.636, "formation_energy_eV_per_atom": -1.997, "structure_is_from": "the Materials Project"}, {"formula": "Ba8P5Cl", "space_group": "I-4", "share_of_atoms": 0.318, "formation_energy_eV_per_atom": -1.503, "structure_is_by_analogy": true}, {"formula": "Ba", "share_of_atoms": 0.045}], "energy_above_that_mixture_meV_per_atom": 16}, "notes_on_the_results": {"notes": ["The hull is built from a list of measured and predicted phases of these elements, in the same method. Most of those were relaxed by a learned potential and then loosely by DFT, which in a few left the potential's cell as it was. Unlike the crystal, the competing phases and elements weren't searched for opposed orders of spins that no one atom holds, which could lower some of them.", "Through its 3 P and 2 Cl, each Ba shares edges with 8 Ba, and corners with 9 Ba (Ba–P/Cl–Ba 93 to 180°).", "The relaxed crystal is itself among the listed phases, one from Alexandria.", "Each spin is spread over several atoms or lies between them. The spin density's absolute value adds up to 0.94 μB per formula unit, and the moments within atomic spheres, without their signs, to 0.10. The state that counts as parallel spins has a net moment of 1.00 μB per formula unit.", "Another opposed order of its spins, which wasn't relaxed, may lie as low, and would have somewhat different moments and bands."], "on_the_method": {"known_error": "On compounds with a large volume per atom in our tests, it missed measured formation enthalpies by 0.06 eV per atom and volumes by 1.7% on average. Its competing phases and elements may have used any of our builds. Put on one zero, their energies agreed within 0.13 meV per atom in nine of ten, but about one magnetic run in fifty ended in another state."}}, "run_times": {"relaxation_and_ground_state": ["The learned potential PET-MAD, first guess at the structure, which DFT may not use (11 atoms): 10 s on 4 vCPUs (AMD EPYC).", "r²SCAN+rVV10 single point, 7 runs (11 atoms): from 10 s (36 k-points, light settings) to 41 s (36 k-points, spin-polarised, light settings) on 4 vCPUs (Intel Xeon), summing to 2.8 min.", "r²SCAN+rVV10 single point, 5 runs (spin-polarised, light settings): from 11 s (11 atoms, 40 k-points) to 17 s (22 atoms, 20 k-points) on 16 vCPUs (Intel Xeon), summing to 72 s.", "r²SCAN+rVV10 relaxation, 3 runs (11 atoms): from 10 s (96 k-points, spin-polarised, 2 steps) to 27 s (252 k-points, 4 steps) on 16 vCPUs, summing to 60 s.", "r²SCAN+rVV10 single point, 23 runs (spin-polarised): from 24 s (11 atoms, 18 k-points, light settings) to 2.8 min (22 atoms, 48 k-points) on 4 vCPUs (Intel Xeon), summing to 28 min.", "r²SCAN+rVV10 single point, 2 runs (22 atoms, 135 k-points, spin-polarised): 81 to 85 s each on 16 vCPUs (Intel Xeon).", "r²SCAN+rVV10 relaxation (22 atoms, 48 k-points, spin-polarised, 2 steps): 53 s on 16 vCPUs (Intel Xeon).", "r²SCAN+rVV10 single point with band energies, 3 runs (22 atoms, 48 k-points, spin-polarised): from 52 s (bands at 43 k-points) to 4.4 min (bands at 30 k-points) on 16 vCPUs (Intel Xeon), summing to 7.7 min.", "Together these used 5.7 vCPU-hours."]}}